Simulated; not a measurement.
{"formula": "Ca2Sb2O7", "space_group": "Fd-3m", "property": "Seebeck coefficient against doping and temperature", "of": {"carriers": "electrons"}, "method": {"name": "Boltzmann equation at a constant relaxation time, on HSE06's bands with spin–orbit coupling, as our own script fitted them to its levels and r²SCAN's", "program": "The DFT code and BoltzTraP2 26.3.1", "known_error": "In our tests on 16 doped crystals with gaps under 1 eV in r²SCAN, it missed 66 measured coefficients by 20 μV/K in the median, and nine in ten by under 70."}, "notes": ["BoltzTraP2 interpolated the bands from 38 k-points that symmetry leaves distinct, and misses further points near the edges by about 1 meV.", "Each mass is that of one parabolic band with as many electrons and the same conductivity or Seebeck coefficient.", "While one sign of carrier conducts, the coefficient depends on how the relaxation time changes with energy, and not on its length. The second set of values has scattering in proportion to the density of states, which in doped crystals missed measurements by more, nearly always falling short, and sometimes had the wrong sign.", "The highest power factor is sought among the dopings of 10¹⁷ to 10²¹ per cm³ that give the coefficient the carriers' own sign, and leave the Fermi level within 0.5 eV of the gap.", "Doping only moves the Fermi level in the static crystal's bands, which is crude at 10²¹ per cm³. Phonon drag and polarons are left out, and whether the crystal can be so doped or so heated isn't calculated."], "caution": "Some of these results are doubtful; see the notes after them.", "values": {"net_doping_per_cm3": [1e+18, 1e+19, 1e+20, 1e+21], "seebeck_coefficient_microvolt_per_K": {"300 K": [-339, -156, -43, null], "600 K": [-429, -237, -83, null], "900 K": [-483, -288, -118, null]}, "seebeck_coefficient_with_scattering_by_density_of_states_microvolt_per_K": {"300 K": [-290, -118, -25, null], "600 K": [-380, -191, -52, null], "900 K": [-432, -238, -78, null]}, "conductivity_over_relaxation_time_1e18_per_ohm_m_s": {"300 K": [0.092, 0.91, 8.4, null], "600 K": [0.089, 0.88, 8.3, null], "900 K": [0.086, 0.86, 8.1, null]}, "undoped_seebeck_coefficient_microvolt_per_K": {"900 K": -697}, "undoped_seebeck_coefficient_with_scattering_by_density_of_states_microvolt_per_K": {"900 K": -759}, "undoped_conductivity_over_relaxation_time_1e18_per_ohm_m_s": {"900 K": 0.002}, "undoped_carriers_of_each_sign_per_cm3": {"900 K": 2.2e+16}, "fermi_level_above_the_conduction_band_bottom_eV": {"300 K": [-0.03, 0.04, 0.25, null], "600 K": [-0.13, 0.0, 0.24, null], "900 K": [-0.24, -0.05, 0.22, null]}, "conductivity_mass_in_electron_masses": {"300 K": [0.31, 0.31, 0.34, null], "600 K": [0.32, 0.32, 0.34, null], "900 K": [0.33, 0.33, 0.35, null]}, "seebeck_mass_in_electron_masses": {"300 K": [0.3, 0.3, 0.31, null], "600 K": [0.3, 0.3, 0.31, null], "900 K": [0.31, 0.31, 0.32, null]}, "highest_power_factor_over_relaxation_time_1e10_W_per_m_K2_s": {"300 K": 2.3, "600 K": 6.3, "900 K": 11}, "doping_at_that_power_factor_per_cm3": {"300 K": 1e+19, "600 K": 4e+19, "900 K": 8e+19}, "seebeck_coefficient_at_that_power_factor_microvolt_per_K": {"300 K": -130, "600 K": -135, "900 K": -134}, "gap_of_these_bands_eV": 1.44}, "structure": {"origin_choice": 2, "cell": {"a": 10.344}, "sites": [["Ca", "16c", 0, 0, 0], ["Sb", "16d", 0.5, 0.5, 0.5], ["O", "8a", 0.125, 0.125, 0.125], ["O", "48f", 0.4271, 0.125, 0.125]], "relaxed_in": "r²SCAN", "starting_structure": "a calculated one from the Materials Project"}, "ground_state": {"method": "r²SCAN", "program": "dft", "energy_above_hull_meV_per_atom": 27, "magnetic_order": "none"}, "notes_on_the_results": {"notes": ["The bands are r²SCAN's, corrected by a fit to HSE06's own levels at 33 k-points. Near the edges the fit misses a point that is left out of it by about 1 meV, on average.", "The bands have a gap of 1.44 eV, against a gap of 0.56 eV in r²SCAN with spin–orbit coupling.", "Within 0.3 eV of their bottom, the conduction bands have minima at Γ (one valley).", "The undoped values hang on the gap, and the coefficient above all on the assumption that electrons and holes have the same relaxation time. At 900 K they hold only for a perfect crystal, since a real one's defects can outnumber so few carriers. At 900 K the coefficient can be tens of μV/K off, since the sums count no state over 18 kT from the Fermi level. At 300 and 600 K the gap is too wide for the sums to give them.", "A null Seebeck coefficient at one doping is where the Fermi level would lie over 0.5 eV beyond the gap, which wasn't calculated.", "The remaining notes are on the crystal's structure and ground state.", "The crystal lies 27 meV per atom above another structure of this formula, one from the Materials Project in space group Imma.", "At its size, the gap in r²SCAN is typically 20 to 40% too narrow, by our tests, and can be under half the real one."]}, "run_times": {"this_property": ["r²SCAN+SOC single point with band energies, 4 runs (22 atoms, 4×4×4 k-mesh): from 13 s (bands at 10 k-points) to 33 s (bands at 42 k-points) on 16 vCPUs (AMD EPYC), summing to 75 s.", "Gaussian-process model of a hybrid's correction to the bands, 3 runs: 1 s each on 4 vCPUs (AMD EPYC), summing to 3 s.", "HSE06+SOC single point with band energies, 3 runs (22 atoms, 16 k-points, light settings): from 71 s (bands at 12 k-points) to 78 s (bands at 9 k-points) on 32 vCPUs (AMD EPYC), summing to 3.8 min.", "BoltzTraP2, band interpolation and Boltzmann transport (22 atoms, 7 bands, 38 irreducible k-points): 4 s on 4 vCPUs (AMD EPYC).", "BoltzTraP2, band interpolation and search for valleys (22 atoms, 7 bands, 38 irreducible k-points): 2 s on 4 vCPUs (AMD EPYC).", "Together these used 2.4 vCPU-hours."]}}